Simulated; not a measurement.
{"formula": "YCo4Zn", "space_group": "F-43m", "property": "Bader charges", "method": {"name": "r²SCAN, with Bader's analysis of the density", "program": "our DFT code", "known_error": "In our tests on over 100 crystals, our DFT code's and VASP's mean charges of an element differed by 0.01 e in the median, and by about 0.3 e at most, in perchlorates, where our DFT code's match a calculation with all the electrons."}, "notes": ["A Bader charge is not an oxidation state: in a salt it's usually smaller, and in an alloy it also counts how the atoms share the space.", "Our own script averages the atoms' charges, and gives any maximum of the density on a bond between two like atoms of a non-metal or metalloid to those atoms.", "Electrons between the atoms, as in an electride, count as an atom's unless the density has a maximum there.", "The remaining notes are on the crystal's structure and ground state.", "r²SCAN puts the magnetic metals Cr, Fe and Co too low in energy beside many of their compounds, so one that has been made can seem unstable, most of all where that element is among its competing phases.", "r²SCAN can give a metal moments that are too large, or that the real one lacks, and can choose the wrong order."], "structure": {"cell": {"a": 6.925}, "sites": [["Y", "4a", 0, 0, 0], ["Co", "16e", 0.6249, 0.6249, 0.6249], ["Zn", "4c", 0.25, 0.25, 0.25]], "relaxed_in": "r²SCAN", "starting_structure": "a calculated one from the Alexandria database"}, "values": {"mean_charges_e": {"Y": 1.55, "Co": -0.4, "Zn": 0.03}, "mean_basin_volumes_Å3": {"Y": 13.4, "Co": 13.8, "Zn": 14.5}}, "ground_state": {"method": "r²SCAN", "program": "our DFT code", "energy_above_hull_meV_per_atom": 102, "magnetic_order": "ferromagnetic"}, "run_times": {"this_property": ["Our DFT code, r²SCAN single point with Bader charges (6 atoms, 10×10×10 k-mesh, spin-polarised): 39 s on 4 vCPUs (AMD EPYC)."]}}